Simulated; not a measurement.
{"formula": "Te", "space_group": "P3_121", "property": "relaxed structure and ground state", "method": {"name": "LDA", "program": "dft", "in_general": "The crystal is relaxed with density functional theory in a plane-wave PAW code, using LDA, the local density approximation, with spin. DFT starts from a learned potential's guess (PET-MAD or PET-OMat) where that lies near the starting structure, and from the starting structure too where the guess goes far. A few collinear magnetic orders are tried wherever a moment survives, and the relaxation keeps the starting symmetry unless such an order lowers it. All this is at 0 K, for perfectly ordered crystals, without zero-point energy, spin–orbit coupling, a Hubbard U or long-range dispersion forces."}, "structure": {"cell": {"a": 4.275, "c": 5.926}, "sites": [["Te", "3a", 0.2874, 0, "1/3"]], "relaxed_in": "LDA", "starting_structure": "a measured one from the Crystallography Open Database", "before_relaxation": {"space_group": "P3_121", "cell": {"a": 4.457, "c": 5.929}, "sites": [["Te", "3a", 0.2633, 0, "1/3"]]}}, "values": {"volume_Å3_per_atom": 31.26, "density_g_per_cm3": 6.78, "formation_energy_eV_per_atom": 0.0, "band_gap_eV": 0.0, "magnetic_order": "none"}, "measured": ["Measured at an unlisted temperature: a = 4.457 Å and c = 5.929 Å (Cherin and Unger, Acta Crystallographica 23, 670, 1967; COD 2310839). The relaxed volume is 8.1% smaller. In the measured cell, the relaxed fractional coordinates put every atom within 0.11 Å of its measured place."], "notes_on_the_results": {"notes": ["Relaxed Te: space group P3_121, 3 atoms in the primitive cell, 31.26 Å³ per atom, 6.78 g/cm³", "Neighbours: Te has 6 Te (2 at 2.90 and 4 at 3.31 Å, the nearest two 101° apart).", "Formation energy: 0.000 eV per atom, from trigonal Te (space group P3_121).", "Magnetism: no moments survive from a start with parallel spins.", "Band gap (LDA): none, or under 0.05 eV, as the valence and conduction bands touch or nearly do. The density of states at the Fermi level, averaged over about 0.1 eV, is under 0.02 per eV per atom."]}, "run_times": {"this_calculation": ["LDA single point (3 atoms, 100 k-points, spin-polarised): 4 s on 4 vCPUs (Intel Xeon).", "LDA relaxation, 3 runs (3 atoms): from 4 s (240 k-points, 2 steps) to 6 s (240 k-points, 9 steps) on 4 vCPUs, summing to 15 s.", "LDA single point with band energies, 4 runs (3 atoms, 288 k-points): from 6 s (bands at 3 k-points) to 22 s (bands at 888 k-points) on 4 vCPUs (Intel Xeon), summing to 43 s.", "Together these used 4.1 vCPU-minutes."]}}